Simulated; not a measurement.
{"material": "amorphous SiO₂/largely crystalline HfO₂ with an oxide layer of 50% Lu and 50% Nb, at 3.6×10¹⁴ cations/cm²", "family": "thinner and thicker dipole layers between amorphous silica and largely crystalline hafnia", "design": {"dopant": "Lu", "codopant": "Nb", "share": 50, "cations": 4}, "added_cations_1e14_per_cm2": {"Lu": 1.81, "Nb": 1.81}, "method": "Learned potentials made this structure. NEP89 quenched the two films, and PET-MAD relaxed them, and then, with every mass set to 25 u, melted the middle of the stack at 5000 K, held it at 3200 K for 4.5 ps, cooled it to 1400 K in 9 ps and then to 100 K, and relaxed it. r²SCAN at 500 eV (PAW, Γ point, dipole correction) then relaxed it for up to 12 steps, towards 0.12 eV/Å. Atoms tagged 0 stayed where the potentials put them, and those tagged 2 moved as one body. The undoped stacks' and crystalline oxides' values were calculated beforehand in the DFT code, with the same PAW files. A threshold shift is the vacuum step of a blank, which is the same stack with a layer of HfO₂, less this stack's. The blank's layer has as many cations as this one. What HSE06 adds to the blank is taken from a blank with eight. No cell was tested for whether bonds still join the silica to the hafnia.", "check_against_measurements": "At this dose the method failed its check. With La, Al and Y, mean shifts from the blank were 0.165 V off, where predicting no shift gives 0.166, though the three came out in the measured order. From the stack with no layer, which wasn't the check's zero, they were 0.05 V off. The measured values were interpolated or scaled from other doses, and the other elements and quantities are unchecked at this one. No measured shift was compared for Lu. No measured shift was compared for Nb.", "limits": "There is no silicon channel, gate metal or fixed charge, and the layer was put at the interface by hand. The potentials have no explicit long-range electrostatics. PET-MAD's energies favour large dipoles more than r²SCAN's do, so it probably exaggerates differences between layers. The slab's free faces can set its gap. The melt's height is fixed by an assumed volume for each oxide, which the added thickness mostly repeats.", "note": "This is one small glass. Its step scatters from glass to glass by 0.6 to 1.2 V, depending on the layer, so only the mean of many is a prediction. A state's shares are as the DFT code divides it among the atoms, and another division would give other shares.", "zero_of_the_shifts": "The blank only adds HfO₂ to HfO₂, which should shift nothing, yet its vacuum step lies 0.21 ± 0.05 V from that of the stack with no layer, for an unknown cause. So the zero of these shifts is unsure by about that much, and those from the blank were mostly more negative than the measured ones. This layer's mean shift is negative from the blank and positive from the stack with no layer, so the calculation doesn't show which way it moves a threshold.", "threshold_shift_of_all_cells_V": {"mean": -0.045, "standard_error": 0.076, "cells": 127, "mean_from_the_stack_with_no_layer": 0.175}, "r2SCAN": {"vacuum_step_hafnia_less_silica_eV": -1.474, "slab_gap_eV": 4.019, "highest_filled_state_shares": {"O": 0.91, "Si": 0.03, "Hf": 0.01, "Lu": 0.05, "Nb": 0.0}, "lowest_empty_state_shares": {"O": 0.34, "Si": 0.01, "Hf": 0.11, "Lu": 0.0, "Nb": 0.54}, "threshold_shift_V": 0.145, "largest_force_left_eV_per_angstrom": 0.094, "dopants": {"Lu": {"effective_coordination_number": 4.76, "oxygen_bond_angstrom": 2.181, "share_of_its_oxygens_on_Si": 0.36, "share_of_its_oxygens_on_Hf": 0.73}, "Nb": {"effective_coordination_number": 4.25, "oxygen_bond_angstrom": 1.895, "share_of_its_oxygens_on_Si": 0.33, "share_of_its_oxygens_on_Hf": 0.67}}, "Si_O_Si_bridges": 42, "oxygens_on_one_Si": 12, "O_O_bonds": 0}, "structure_from_the_learned_potentials": {"cell_angstrom": [10.5, 10.5, 28.0], "elements": "O Si O O Si O O O Si O O O Si Si O O Si O O Si Si Si O O O O O O O Si Si O O Si O Si Si O Si O O O O O O O Si O O Si O Si O Si O Si O O O Si O O O Si O O Si Si O O O O O O Hf O O Hf O Hf O Hf O O Hf O O O O O O Hf O O Hf Hf O O Hf O Hf O O O O O O Hf Hf Hf O Hf O Hf Hf O Hf O O O O Hf O O O Hf Hf O O Hf O O O Hf O O Hf O O O Hf O O O O O O O Lu Nb O Nb Lu O O O", "tags": "111010011110011110000000011011011100110100001000111110100110100100001011222122221211212122112121111122112111112221121122112212211222121112221221111111111111", "positions_angstrom": [[2.135, 5.999, 12.256], [9.717, 8.584, 12.082], [5.941, 6.098, 9.254], [5.727, 4.44, 7.409], [1.987, 7.599, 11.805], [9.86, 3.636, 6.009], [4.069, 10.345, 7.748], [7.299, 7.892, 10.404], [2.123, 1.74, 10.937], [6.806, 3.75, 9.677], [0.037, 4.524, 15.709], [3.89, 1.062, 5.405], [5.192, 7.603, 6.193], [5.878, 1.05, 11.182], [0.849, 5.039, 10.277], [3.22, 5.796, 9.261], [1.621, 6.163, 9.373], [2.062, 2.992, 5.758], [9.553, 6.292, 6.167], [6.739, 4.906, 8.566], [4.602, 10.347, 6.202], [10.162, 10.208, 6.635], [0.714, 2.523, 7.945], [4.682, 3.587, 5.321], [3.867, 2.398, 7.664], [9.129, 7.132, 12.31], [2.337, 0.992, 12.368], [0.279, 1.008, 5.838], [8.993, 2.365, 9.437], [8.445, 8.603, 9.478], [3.622, 2.554, 6.044], [1.613, 7.558, 10.206], [4.831, 1.684, 12.275], [5.884, 8.364, 11.089], [6.201, 0.14, 6.37], [4.479, 6.776, 9.037], [1.208, 8.37, 15.334], [0.638, 1.459, 10.373], [4.22, 1.172, 8.69], [3.064, 1.112, 9.803], [7.399, 4.626, 5.433], [4.439, 8.884, 5.495], [8.222, 4.952, 7.88], [5.248, 6.187, 5.399], [5.548, 1.255, 9.583], [1.017, 6.368, 7.875], [5.783, 4.693, 5.816], [9.318, 7.638, 8.503], [0.824, 3.894, 13.041], [1.529, 4.566, 11.717], [3.344, 8.338, 12.18], [3.638, 1.242, 13.333], [9.018, 9.666, 13.104], [8.778, 4.847, 6.333], [5.907, 9.943, 11.448], [7.301, 9.563, 6.873], [8.658, 9.953, 6.094], [2.466, 3.325, 11.198], [0.13, 7.182, 15.196], [10.303, 7.266, 7.259], [7.311, 1.752, 11.359], [10.142, 0.188, 8.189], [4.367, 7.405, 7.564], [7.978, 3.028, 10.565], [7.586, 9.566, 8.475], [0.325, 8.695, 6.605], [10.347, 1.604, 8.956], [0.586, 2.57, 6.33], [8.4, 4.156, 11.617], [6.732, 8.081, 6.47], [9.454, 9.211, 10.585], [4.674, 8.02, 10.06], [8.852, 9.399, 20.665], [5.353, 6.677, 20.864], [1.854, 8.151, 22.25], [3.608, 5.403, 18.988], [3.595, 1.755, 22.673], [0.1, 0.314, 21.143], [5.346, 4.147, 20.667], [0.1, 5.563, 21.15], [0.223, 2.82, 18.738], [5.355, 8.15, 22.254], [2.586, 8.021, 14.607], [4.208, 10.413, 14.098], [7.101, 0.313, 21.151], [10.148, 7.906, 18.211], [7.099, 1.752, 22.679], [8.571, 2.525, 17.474], [0.103, 9.446, 22.617], [1.851, 6.676, 20.862], [6.996, 8.17, 18.113], [8.918, 4.176, 18.531], [1.85, 1.427, 20.858], [7.956, 8.387, 15.491], [8.847, 2.899, 22.254], [1.959, 9.438, 18.521], [3.614, 0.045, 19.062], [7.162, 5.76, 14.538], [7.086, 1.203, 17.001], [1.806, 8.118, 16.909], [1.847, 2.898, 22.251], [7.106, 9.446, 22.627], [3.57, 2.875, 18.503], [2.03, 5.513, 17.015], [3.602, 7.006, 22.673], [4.996, 7.591, 15.682], [1.753, 2.856, 16.686], [5.244, 4.122, 18.519], [0.103, 1.404, 17.342], [3.656, 6.717, 17.095], [0.099, 1.752, 22.675], [3.601, 5.563, 21.148], [8.852, 6.677, 20.863], [4.364, 8.474, 13.858], [1.909, 4.018, 18.485], [8.85, 1.43, 20.861], [0.085, 6.34, 16.96], [7.088, 4.825, 19.089], [3.605, 9.449, 22.625], [0.104, 7.004, 22.678], [10.331, 1.816, 15.237], [8.743, 9.154, 18.578], [5.358, 9.397, 20.668], [5.351, 1.426, 20.865], [5.354, 5.556, 17.087], [8.854, 8.15, 22.251], [7.1, 5.562, 21.152], [0.135, 5.318, 18.936], [8.976, 10.469, 17.043], [3.6, 0.313, 21.148], [7.09, 4.195, 22.628], [1.857, 9.398, 20.664], [1.885, 0.364, 17.152], [5.347, 2.901, 22.253], [7.083, 0.199, 18.966], [0.125, 10.485, 19.004], [5.382, 9.404, 18.543], [8.841, 4.149, 20.67], [7.105, 7.003, 22.679], [1.847, 4.148, 20.668], [6.945, 6.657, 16.168], [0.093, 4.195, 22.624], [3.596, 4.198, 22.625], [5.32, 0.064, 16.939], [5.756, 2.689, 17.155], [3.129, 2.235, 14.554], [3.789, 8.109, 18.468], [7.536, 0.716, 15.098], [3.665, 1.591, 16.741], [0.939, 3.224, 14.87], [0.795, 8.495, 12.452], [8.848, 9.881, 14.948], [7.59, 5.888, 12.518], [0.337, 9.721, 15.216], [8.62, 5.718, 17.14], [5.859, 7.568, 12.528]]}, "structure_after_r2SCAN": {"cell_angstrom": [10.5, 10.5, 28.0], "elements": "O Si O O Si O O O Si O O O Si Si O O Si O O Si Si Si O O O O O O O Si Si O O Si O Si Si O Si O O O O O O O Si O O Si O Si O Si O Si O O O Si O O O Si O O Si Si O O O O O O Hf O O Hf O Hf O Hf O O Hf O O O O O O Hf O O Hf Hf O O Hf O Hf O O O O O O Hf Hf Hf O Hf O Hf Hf O Hf O O O O Hf O O O Hf Hf O O Hf O O O Hf O O Hf O O O Hf O O O O O O O Lu Nb O Nb Lu O O O", "tags": "111010011110011110000000011011011100110100001000111110100110100100001011222122221211212122112121111122112111112221121122112212211222121112221221111111111111", "positions_angstrom": [[2.318, 6.057, 12.16], [9.848, 8.583, 11.96], [5.957, 6.113, 9.253], [5.727, 4.44, 7.409], [2.128, 7.652, 11.729], [9.86, 3.636, 6.009], [4.069, 10.345, 7.748], [7.342, 7.94, 10.39], [2.119, 1.79, 10.908], [6.807, 3.769, 9.699], [0.112, 4.365, 15.842], [3.89, 1.062, 5.405], [5.192, 7.603, 6.193], [5.892, 1.067, 11.157], [0.858, 5.13, 10.292], [3.243, 5.767, 9.242], [1.658, 6.197, 9.351], [2.062, 2.992, 5.758], [9.553, 6.292, 6.167], [6.739, 4.906, 8.566], [4.602, 10.347, 6.202], [10.162, 10.208, 6.635], [0.714, 2.523, 7.945], [4.682, 3.587, 5.321], [3.867, 2.398, 7.664], [9.286, 7.112, 12.108], [2.334, 1.053, 12.342], [0.279, 1.008, 5.838], [8.96, 2.33, 9.371], [8.487, 8.634, 9.453], [3.622, 2.554, 6.044], [1.75, 7.622, 10.132], [4.839, 1.742, 12.206], [5.918, 8.389, 11.046], [6.201, 0.14, 6.37], [4.479, 6.776, 9.037], [1.42, 8.276, 15.13], [0.626, 1.504, 10.377], [4.22, 1.172, 8.69], [3.064, 1.125, 9.8], [7.399, 4.626, 5.433], [4.439, 8.884, 5.495], [8.222, 4.952, 7.88], [5.248, 6.187, 5.399], [5.564, 1.232, 9.561], [1.017, 6.368, 7.875], [5.783, 4.693, 5.816], [9.318, 7.638, 8.503], [0.922, 4.039, 13.042], [1.605, 4.647, 11.689], [3.422, 8.455, 12.198], [3.647, 1.336, 13.269], [9.138, 9.666, 12.946], [8.778, 4.847, 6.333], [5.889, 9.959, 11.489], [7.301, 9.563, 6.873], [8.658, 9.953, 6.094], [2.478, 3.373, 11.14], [0.439, 7.028, 14.905], [10.303, 7.266, 7.259], [7.327, 1.753, 11.337], [10.142, 0.188, 8.189], [4.367, 7.405, 7.564], [8.005, 3.012, 10.528], [7.586, 9.566, 8.475], [0.325, 8.695, 6.605], [10.347, 1.604, 8.956], [0.586, 2.57, 6.33], [8.531, 4.12, 11.544], [6.732, 8.081, 6.47], [9.555, 9.248, 10.488], [4.689, 8.028, 10.051], [9.075, 9.416, 20.413], [5.575, 6.694, 20.612], [2.076, 8.168, 21.998], [3.797, 5.439, 18.755], [3.817, 1.772, 22.421], [0.322, 0.331, 20.891], [5.568, 4.164, 20.415], [0.322, 5.58, 20.898], [0.431, 2.852, 18.595], [5.578, 8.167, 22.002], [2.956, 7.864, 14.705], [4.199, 10.547, 14.106], [7.323, 0.33, 20.899], [10.242, 7.861, 18.014], [7.321, 1.769, 22.427], [8.798, 2.514, 17.298], [0.325, 9.463, 22.365], [2.073, 6.693, 20.61], [7.188, 8.18, 17.897], [9.151, 4.205, 18.265], [2.072, 1.444, 20.606], [8.277, 8.412, 15.34], [9.069, 2.916, 22.002], [2.179, 9.438, 18.284], [3.836, 0.075, 18.8], [7.369, 5.781, 14.357], [7.287, 1.254, 16.781], [1.832, 8.06, 16.766], [2.07, 2.915, 21.999], [7.328, 9.463, 22.375], [3.802, 2.92, 18.29], [2.285, 5.48, 16.688], [3.825, 7.024, 22.421], [5.352, 7.745, 15.461], [1.936, 2.796, 16.57], [5.444, 4.209, 18.252], [0.301, 1.431, 17.22], [3.828, 6.813, 16.648], [0.322, 1.769, 22.423], [3.823, 5.58, 20.896], [9.074, 6.694, 20.611], [4.59, 8.628, 13.763], [2.141, 4.064, 18.253], [9.072, 1.446, 20.609], [0.3, 6.336, 16.752], [7.304, 4.848, 18.823], [3.827, 9.466, 22.373], [0.326, 7.021, 22.426], [10.552, 1.754, 15.046], [8.929, 9.17, 18.345], [5.58, 9.414, 20.416], [5.573, 1.442, 20.613], [5.514, 5.638, 16.802], [9.076, 8.167, 21.999], [7.322, 5.579, 20.9], [0.386, 5.351, 18.69], [9.21, 10.499, 16.838], [3.822, 0.33, 20.896], [7.313, 4.212, 22.376], [2.079, 9.415, 20.412], [2.074, 0.319, 16.91], [5.569, 2.918, 22.001], [7.281, 0.224, 18.723], [0.347, 10.49, 18.781], [5.593, 9.413, 18.285], [9.064, 4.166, 20.418], [7.327, 7.02, 22.427], [2.07, 4.164, 20.416], [7.184, 6.703, 15.985], [0.315, 4.212, 22.372], [3.818, 4.215, 22.373], [5.551, 0.088, 16.702], [5.964, 2.738, 16.918], [3.188, 2.406, 14.422], [3.987, 8.157, 18.077], [7.754, 0.756, 14.9], [3.866, 1.576, 16.597], [1.089, 3.221, 14.802], [0.916, 8.505, 12.378], [9.097, 9.939, 14.786], [7.698, 5.907, 12.336], [0.582, 9.628, 14.952], [8.81, 5.782, 16.929], [5.932, 7.58, 12.467]]}, "run_times": ["melt and quench of 2 cells with the learned potential PET-MAD, 64 runs (156 atoms): 2,317 to 8,830 s each on 4 vCPUs (AMD EPYC, Intel Xeon).", "r²SCAN relaxation, 128 runs (156 atoms): 82 to 700 s each on 16 vCPUs (AMD EPYC, Intel Xeon).", "HSE06 single point, 4 runs (156 atoms): 394 to 645 s each on 16 vCPUs (AMD EPYC, Intel Xeon)."]}